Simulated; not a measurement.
{"formula": "Y4CoAl", "space_group": "C2/c", "property": "orbital make-up of the electronic states", "method": {"name": "r²SCAN, with Löwdin's projections of the states", "program": "our DFT code", "known_error": "In our tests on 61 crystals, our DFT code and VASP agreed within 0.05 eV on a centre and 1 point on a share nine times in ten, but another choice of orbitals often changes a share by 10 to 60% of itself, and typically moves a centre by 0.1 eV, or by 0.3 for an early metal's d and 0.7 for a metal's p."}, "notes": ["Our DFT code projects the states on free atoms' orbitals, made orthogonal by Löwdin's method, and our own script averages over energy, so counts and shares are approximate.", "A shell's centre is the mean energy of the middle 80% of its filled states, over all its element's atoms, and its marks are the means around their 10% and 90% points. Its count includes its share of the bonds, so a formally empty shell has one too.", "Energies are from the Fermi level, and states are counted down to −12 eV, or −17 for Y 4d and Al 3p. A shell may have gaps between its marks, so its centre is a mean and needn't be a level. Weight in a distant band can pull a mark far out, and the centre too.", "Densities of states are of both spins, and are converged to about 5%, except beside narrow peaks and in dips. Those at the Fermi level are averaged over about 0.1 eV, so beside a steep edge they take in its tail.", "The rest of the states lies in shells that aren't named, such as most elements' outer s, or in no orbital, as between the atoms. Most metals' empty p shells aren't projected on, so their neighbours' counts and shares take in part of that weight.", "The d shell of Y is wide enough to take in part of the neighbours' states, so its weight in the filled states and at the Fermi level can be too high.", "The remaining notes are on the crystal's structure and ground state.", "r²SCAN puts the magnetic metals Cr, Fe and Co too low in energy beside many of their compounds, so one that has been made can seem unstable, most of all where that element is among its competing phases.", "r²SCAN can give a metal moments that are too large, or that the real one lacks, and can choose the wrong order."], "caution": "The crystal's structure or ground state is in some doubt; see the notes after the results.", "values": {"filled_shells": {"Y 4d": {"electrons_per_atom": 2.1, "centre_eV": -1.42, "lower_mark_eV": -3.3, "upper_mark_eV": -0.3}, "Co 3d": {"electrons_per_atom": 7.9, "centre_eV": -1.88, "lower_mark_eV": -2.6, "upper_mark_eV": -0.9}, "Al 3p": {"electrons_per_atom": 2.5, "centre_eV": -1.53, "lower_mark_eV": -3.0, "upper_mark_eV": -0.4}}, "states_at_the_fermi_level_per_eV_per_atom": 0.76, "mean_states_per_eV_per_atom_in_ranges_from_the_fermi_level": {"−1.5 to 0 eV": 1.07, "−0.3 to 0 eV": 0.74, "0 to 0.3 eV": 0.68, "0 to 1.5 eV": 1.07}, "shares_at_the_fermi_level_percent": {"Y 4d": 66, "Al 3p": 10, "Co 3d": 9, "the rest": 15}, "states_at_the_fermi_level_per_eV_per_atom_of_its_element": {"Y 4d": 0.75, "Co 3d": 0.42, "Al 3p": 0.47}}, "structure": {"cell": {"a": 8.524, "b": 12.68, "c": 6.144, "beta": 107.29}, "sites": [["Y", "8f", 0.1068, 0.1687, 0.0447], ["Y", "8f", 0.2128, 0.4226, 0.3995], ["Co", "4e", 0, 0.0015, 0.25], ["Al", "4e", 0, 0.6251, 0.25]], "relaxed_in": "r²SCAN", "starting_structure": "a calculated one from the Alexandria database"}, "ground_state": {"method": "r²SCAN", "program": "our DFT code", "energy_above_hull_meV_per_atom": 69, "magnetic_order": "antiferromagnetic"}, "notes_on_the_results": {"notes": ["Within 1.5 eV of the Fermi level the density of states, per eV and atom and averaged over about 0.1 eV, is highest (1.47) at −1.20 eV. It stays above half of that from −2.88 to −0.18 eV, which reaches beyond those 1.5 eV. Within 1.5 eV of the Fermi level it is lowest (0.66) at +0.15 eV.", "The remaining notes are on the crystal's structure and ground state.", "Another structure of this formula, one from OQMD in space group F-43m, lies 53 meV per atom below the crystal."]}, "run_times": {"this_property": ["Our DFT code, r²SCAN single point with density of states (24 atoms, 90 k-points, 528-point k-mesh for the density of states, spin-polarised): 2.9 min on 16 vCPUs (AMD EPYC)."]}}